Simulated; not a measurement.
{"formula": "C18H14Cl4N2O6", "space_group": "P-1", "property": "band gap", "method": {"name": "HSE06, without phonons or spin–orbit coupling, but for the values that name the coupling", "program": "dft", "known_error": ""}, "notes": ["Coordinates of k are in the reciprocal axes of the conventional cell."], "values": {"band_gap_eV": 3.06, "gap_type": "indirect", "valence_top_at": "zone-boundary point k = (0, 0.5, 0)", "conduction_bottom_at": "zone-boundary point k = (0.5, 0, 0)", "least_direct_gap_eV": 3.1, "least_direct_gap_at": "zone-boundary point k = (0, 0.5, 0)", "band_gap_with_spin_orbit_eV": 3.06}, "structure": {"cell": {"a": 6.144, "b": 9.159, "c": 9.776, "alpha": 63.64, "beta": 89.06, "gamma": 75.37}, "sites": [["C", "2i", 0.0767, 0.1375, 0.4811], ["C", "2i", 0.0829, 0.4824, 0.9496], ["C", "2i", 0.0943, 0.9026, 0.4259], ["C", "2i", 0.1121, 0.3382, 0.9273], ["C", "2i", 0.1711, 0.0404, 0.4072], ["C", "2i", 0.1996, 0.7973, 0.346], ["C", "2i", 0.2164, 0.5922, 0.8739], ["C", "2i", 0.2655, 0.3097, 0.8313], ["C", "2i", 0.3639, 0.5586, 0.7773], ["H", "2i", 0.0171, 0.2468, 0.9828], ["H", "2i", 0.1269, 0.989, 0.8705], ["H", "2i", 0.2101, 0.7042, 0.8882], ["H", "2i", 0.2968, 0.199, 0.8119], ["H", "2i", 0.2504, 0.8755, 0.0326], ["H", "2i", 0.4666, 0.6408, 0.7123], ["H", "2i", 0.4965, 0.3967, 0.6798], ["O", "2i", 0.1247, 0.8512, 0.2089], ["O", "2i", 0.2677, 0.9012, 0.9257], ["O", "2i", 0.3547, 0.6663, 0.424], ["N", "2i", 0.3842, 0.4204, 0.7576], ["Cl", "2i", 0.1691, 0.3087, 0.4595], ["Cl", "2i", 0.3827, 0.087, 0.2906]], "relaxed_in": "r²SCAN+rVV10", "starting_structure": "a measured one from the Crystallography Open Database"}, "ground_state": {"method": "r²SCAN+rVV10", "program": "dft", "energy_above_hull_meV_per_atom": 252, "band_gap_eV": 2.28, "magnetic_order": "none"}, "notes_on_the_results": {"notes": ["Spin–orbit coupling doesn't change the gap in r²SCAN on this structure, and so is taken not to change HSE06's.", "The remaining notes are on the crystal's structure and ground state.", "Its volume ends 5% smaller than in the measured structure from which it began. The calculation leaves out thermal and zero-point expansion."]}, "run_times": {"this_property": ["HSE06 single point with band energies (44 atoms, 24 k-points, bands at 4 k-points): 27 s on 32 vCPUs (Intel Xeon).", "r²SCAN single point, 2 runs (44 atoms): 10 s (24 k-points) and 30 s (80 k-points) on 16 vCPUs (Intel Xeon).", "r²SCAN single point with band energies, 2 runs (44 atoms, 24 k-points): 17 s (bands at 116 k-points) and 19 s (bands at 46 k-points) on 16 vCPUs.", "r²SCAN+SOC single point with band energies (44 atoms, 24 k-points, with a search for the band edges over many further k-points): 14 s on 16 vCPUs (AMD EPYC).", "Together these used 38 vCPU-minutes.", "Of these, the runs added for a study of the band edges with spin–orbit coupling (methods run: r²SCAN, r²SCAN+SOC) used 24 vCPU-minutes.", "A calculation may also rest on runs that weren't added for it."]}}